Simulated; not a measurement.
{"formula": "Ag7PS6", "space_group": "P2_13", "property": "dielectric response", "method": {"name": "r²SCAN perturbation theory, at 0 K", "program": "dft", "known_error": "In our tests against measurements, in r²SCAN, electronic permittivities over 5, in transition metals' compounds, were typically 16% too high (12 crystals), and static ones under 20 in those compounds were 13% off (10, mostly measured at room temperature)."}, "notes": ["In our tests on crystals that have gaps under 1.5 eV and no Pb or Bi, the electronic permittivity was up to 40% off.", "The indices and the reflectance, at normal incidence, hold well below the gap and above the vibrations, and the polarisability is by Clausius and Mossotti's relation.", "Tensors have x along a and y in the plane of a and b, and a Born tensor is that of the atom at its site's listed position, with a row for each direction of the field. An element's sites are numbered in the structure's order.", "The listed frequencies are harmonic, at Γ and transverse, with each degenerate set given once. Stability away from Γ wasn't calculated.", "The static permittivity is for a cell that keeps its shape, so it leaves out any part from a piezoelectric strain.", "The remaining notes are on the crystal's structure and ground state.", "r²SCAN puts Cu's and Ag's filled d levels too high, so such a compound's gap is typically 0.6 to 1.1 eV too narrow, and can close."], "caution": "Some of these results are doubtful; see the notes after them.", "values": {"static_permittivity": 15.8, "electronic_permittivity": 7.25, "ionic_permittivity": 8.52, "refractive_index": 2.69, "principal_refractive_indices": [2.692, 2.692, 2.692], "birefringence": 0.0, "reflectance_below_the_gap": 0.21, "electronic_polarisability_Å3_per_formula_unit": 45.8, "static_permittivity_tensor": [[15.8, 0, 0], [0, 15.8, 0], [0, 0, 15.8]], "electronic_permittivity_tensor": [[7.25, 0, 0], [0, 7.25, 0], [0, 0, 7.25]], "born_charges_e": [{"site": "Ag1", "mean": 0.66, "tensor": [[0.66, 0.29, 0.27], [0.27, 0.66, 0.29], [0.29, 0.27, 0.66]]}, {"site": "Ag2", "mean": 1.18, "tensor": [[1.04, -0.12, -0.15], [-0.15, 1.19, 0.13], [-0.04, -0.02, 1.32]]}, {"site": "Ag3", "mean": 1.11, "tensor": [[1.18, -0.1, -0.09], [-0.17, 1.11, -0.08], [0.02, -0.02, 1.06]]}, {"site": "P", "mean": 2.77, "tensor": [[2.77, 0.21, -0.05], [-0.05, 2.77, 0.21], [0.21, -0.05, 2.77]]}, {"site": "S1", "mean": -1.79, "tensor": [[-1.79, -0.02, 0.08], [0.08, -1.79, -0.02], [-0.02, 0.08, -1.79]]}, {"site": "S2", "mean": -1.76, "tensor": [[-1.76, -0.57, -0.45], [-0.45, -1.76, -0.57], [-0.57, -0.45, -1.76]]}, {"site": "S3", "mean": -1.81, "tensor": [[-1.81, 0.05, -0.01], [-0.01, -1.81, 0.05], [0.05, -0.01, -1.81]]}, {"site": "S4", "mean": -1.65, "tensor": [[-1.57, -0.53, -0.57], [-0.51, -1.78, -0.52], [-0.6, -0.6, -1.61]]}], "infrared_active_frequencies_cm-1": [24, 28, 32, 37, 39, 42, 48, 53, 56, 60, 65, 66, 69, 71, 74, 76, 82, 87, 97, 115, 128, 141, 165, 188, 189, 194, 220, 230, 236, 242, 251, 254, 269, 278, 280, 285, 318, 390, 490, 505, 526], "permittivity_that_each_adds": [3.76, 0.37, 0.15, 0.37, 0.1, 0.1, 0.1, 0.04, 0.0, 0.1, 0.0, 0.53, 0.08, 0.0, 0.05, 0.11, 0.04, 0.04, 0.22, 0.08, 1.08, 0.08, 0.09, 0.0, 0.13, 0.03, 0.11, 0.23, 0.01, 0.02, 0.03, 0.0, 0.01, 0.0, 0.03, 0.0, 0.06, 0.0, 0.1, 0.26, 0.02], "other_optical_frequencies_cm-1": [18, 33, 33, 44, 45, 51, 59, 65, 66, 69, 71, 80, 100, 116, 138, 162, 186, 194, 214, 242, 253, 270, 277, 282, 316, 399, 487, 501], "highest_polar_longitudinal_frequency_cm-1": 527}, "structure": {"cell": {"a": 10.433}, "sites": [["Ag", "4a", 0.0983, 0.0983, 0.0983], ["Ag", "12b", 0.016, 0.3499, 0.3226], ["Ag", "12b", 0.0265, 0.762, 0.7608], ["P", "4a", 0.4982, 0.4982, 0.4982], ["S", "4a", 0.2317, 0.2317, 0.2317], ["S", "4a", 0.6132, 0.6132, 0.6132], ["S", "4a", 0.9655, 0.9655, 0.9655], ["S", "12b", 0.1065, 0.6219, 0.1153]], "relaxed_in": "r²SCAN", "starting_structure": "a calculated one from the Materials Project"}, "ground_state": {"method": "r²SCAN", "program": "dft", "energy_above_hull_meV_per_atom": 0, "magnetic_order": "none"}, "notes_on_the_results": {"notes": ["The least direct gap is only 1.34 eV in r²SCAN, whose gaps are usually too narrow, so the electronic permittivity and the figures that grow with it may be too large. In our tests r²SCAN's ε∞ was 7% above measurement in GaAs, but 29% in Cu₂O, whose band edge has d states.", "Of the 8.52 that the ions add to the mean permittivity, 3.76 comes from the vibration at 24 cm⁻¹ (kinetic energy 94% Ag) and 1.08 from that at 128 cm⁻¹ (51% S, 32% Ag and 17% P). The polar vibrations' mean frequency, weighted by what each adds and taken over inverse squares, is 33 cm⁻¹.", "The lowest optical vibration's kinetic energy is 98% Ag, and the highest one's 62% P and 38% S.", "The lowest frequency is too near zero to tell whether the crystal would distort, since for such a vibration a real one under 20 cm⁻¹ can't be told from an imaginary one."]}, "run_times": {"this_property": ["r²SCAN DFPT Γ-point phonons, permittivity and Born charges with their ground state (56 atoms, 3×3×3 k-mesh, further k-points of its own for the field's response): 13 min on 16 vCPUs (AMD EPYC).", "r²SCAN DFPT Γ-point phonons with their ground state (56 atoms, 5×5×5 k-mesh): 32 min on 16 vCPUs (AMD EPYC).", "Together these used 12 vCPU-hours."]}}